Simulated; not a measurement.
{"formula": "LiLa(CN2)2", "space_group": "P2_1/m", "property": "dielectric response", "method": {"name": "r²SCAN perturbation theory, at 0 K", "program": "dft", "known_error": "In our tests against measurements, in r²SCAN, electronic permittivities of main-group and closed-shell compounds were typically 4% too high (65 crystals), and static ones under 20 were 4% off (85, mostly measured at room temperature)."}, "notes": ["The indices and the reflectance, at normal incidence, hold well below the gap and above the vibrations, and the polarisability is by Clausius and Mossotti's relation. A single permittivity is a mean over directions, and the single index and the reflectance follow from the mean electronic permittivity. The principal indices are listed lowest first, and the birefringence is their spread.", "Tensors have x along a and y in the plane of a and b, and a Born tensor is that of the atom at its site's listed position, with a row for each direction of the field. An element's sites are numbered in the structure's order.", "The listed frequencies are harmonic, at Γ and transverse, with each degenerate set given once. Stability away from Γ wasn't calculated.", "The remaining notes are on the crystal's structure and ground state.", "The gap in r²SCAN is typically 20 to 30% too narrow, by our tests."], "caution": "Some of these results are doubtful; see the notes after them.", "values": {"static_permittivity": 11.1, "electronic_permittivity": 4.02, "ionic_permittivity": 7.09, "refractive_index": 2.0, "principal_refractive_indices": [1.813, 1.985, 2.195], "birefringence": 0.382, "reflectance_below_the_gap": 0.112, "electronic_polarisability_Å3_per_formula_unit": 12.2, "static_permittivity_tensor": [[11.1, 0, 0.5], [0, 9.58, 0], [0.5, 0, 12.6]], "electronic_permittivity_tensor": [[4.24, 0, 0.42], [0, 3.29, 0], [0.42, 0, 4.52]], "born_charges_e": [{"site": "Li", "mean": 0.97, "tensor": [[1.03, 0, 0.16], [0, 0.97, 0], [0.01, 0, 0.91]]}, {"site": "La", "mean": 4.49, "tensor": [[4.2, 0, -0.09], [0, 4.36, 0], [0.26, 0, 4.91]]}, {"site": "C1", "mean": 1.21, "tensor": [[-0.02, 0, 0.28], [0, -0.08, 0], [-0.44, 0, 3.73]]}, {"site": "C2", "mean": 1.68, "tensor": [[4.34, 0, 1.83], [0, -0.19, 0], [1.9, 0, 0.88]]}, {"site": "N1", "mean": -2.27, "tensor": [[-3.8, 0, -1.25], [0, -1.44, 0], [-1.25, 0, -1.57]]}, {"site": "N2", "mean": -2.37, "tensor": [[-3.67, 0, -0.5], [0, -1.2, 0], [-0.94, 0, -2.23]]}, {"site": "N3", "mean": -2.02, "tensor": [[-1.11, 0, -0.24], [0, -1.52, 0], [0.02, 0, -3.44]]}, {"site": "N4", "mean": -1.69, "tensor": [[-0.96, 0, -0.19], [0, -0.91, 0], [0.44, 0, -3.2]]}], "infrared_active_frequencies_cm-1": [141, 146, 177, 180, 218, 245, 261, 292, 307, 368, 385, 388, 437, 651, 655, 665, 667, 1300, 1318, 2054, 2153], "permittivity_that_each_adds": [0.27, 0.16, 1.99, 1.29, 1.67, 0.14, 0.28, 0.11, 0.15, 0.12, 0.18, 0.22, 0.14, 0.03, 0.02, 0.02, 0.05, 0.0, 0.0, 0.2, 0.06], "other_optical_frequencies_cm-1": [67, 76, 150, 164, 168, 191, 223, 234, 234, 245, 253, 284, 316, 383, 393, 454, 661, 677, 682, 684, 1310, 1326, 2017, 2054], "highest_polar_longitudinal_frequency_cm-1": 2201}, "structure": {"cell": {"a": 5.428, "b": 3.783, "c": 10.151, "beta": 101.09}, "sites": [["Li", "2e", 0.0952, 0.25, 0.3549], ["La", "2e", 0.5189, 0.25, 0.8062], ["C", "2e", 0.7201, 0.25, 0.4727], ["C", "2e", 0.9253, 0.25, 0.11], ["N", "2e", 0.1494, 0.25, 0.1597], ["N", "2e", 0.6982, 0.25, 0.066], ["N", "2e", 0.7061, 0.25, 0.3493], ["N", "2e", 0.7461, 0.25, 0.5945]], "relaxed_in": "r²SCAN", "starting_structure": "a calculated one from the Materials Project"}, "ground_state": {"method": "r²SCAN", "program": "dft", "energy_above_hull_meV_per_atom": 0, "magnetic_order": "none"}, "notes_on_the_results": {"notes": ["The k-mesh may be coarse for the vibrations. It wasn't refined further, since a small error in their forces would change the static permittivity by under 4%.", "Of the 7.09 that the ions add to the mean permittivity, 1.99 comes from the vibration at 177 cm⁻¹ (kinetic energy 40% N, 37% La and 16% C), 1.67 from that at 218 cm⁻¹ (54% N, 26% La and 20% C) and 1.29 from that at 180 cm⁻¹ (51% N, 27% La and 20% C). The lowest vibration that adds 0.1 or more is at 141 cm⁻¹ (59% N, 25% C and 12% La), and adds 0.27. The polar vibrations' mean frequency, weighted by what each adds and taken over inverse squares, is 202 cm⁻¹.", "The lowest optical vibration's kinetic energy is 75% La and 21% N, and the highest one's 70% C and 30% N.", "The structure's symmetry forbids piezoelectricity."]}, "run_times": {"this_property": ["r²SCAN DFPT Γ-point phonons, permittivity and Born charges with their ground state (16 atoms, 48 k-points, further k-points of its own for the field's response): 25 s on 16 vCPUs (AMD EPYC)."]}}